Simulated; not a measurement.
{"formula": "Li3Rh2NpS6", "space_group": "C2/m", "property": "magnetic ordering temperature, exchange couplings and magnons", "method": {"name": "r²SCAN fit to collinear orders' energies, with a classical Monte Carlo", "program": "The DFT code and UppASD 6.0.2", "known_error": "Our tests had too few crystals with such spins to give its error."}, "notes": ["These values belong to the calculated collinear order, which may well not be the real one, and another order would have others.", "The couplings are from the energies of collinear orders, with the relaxed crystal held. 10 runs were made, in cells of up to 24 atoms. The k-meshes have 48 to 50 points.", "The Curie–Weiss temperature is much rougher than an ordering temperature, and can have the wrong sign where couplings compete.", "With the same couplings, quantum spins S would have mean-field and Curie–Weiss temperatures (S + 1)/S times as large as these classical ones.", "The remaining notes are on the crystal's structure and ground state.", "A partly filled 5f shell has several states in r²SCAN, and a calculation can end in one that is up to 0.1 eV per atom above the lowest, with another gap and another ranking of the magnetic orders.", "The ground state's moments on neptunium are the spins alone, without the orbital moments that spin–orbit coupling brings. The real moments on neptunium, and their order, may be quite different, or they may vanish.", "r²SCAN puts the filled 5f levels of neptunium too high and the empty ones too low, so the real gap may be much wider than r²SCAN's.", "With spin–orbit coupling a gap in r²SCAN is usually too narrow, so it needn't be nearer the real one than the gap without.", "r²SCAN can choose the wrong magnetic order, or give one to a crystal that really has none."], "caution": "Some of these results are doubtful; see the notes after them.", "values": {"neel_temperature_K": null}, "structure": {"cell": {"a": 6.171, "b": 10.668, "c": 6.54, "beta": 108.3}, "sites": [["Li", "2a", 0, 0, 0], ["Li", "4g", 0, 0.336, 0], ["Rh", "4h", 0, 0.1668, 0.5], ["Np", "2d", 0, 0.5, 0.5], ["S", "4i", 0.2083, 0, 0.7355], ["S", "8j", 0.2371, 0.1858, 0.2672]], "relaxed_in": "r²SCAN", "starting_structure": "a calculated one from the Alexandria database"}, "ground_state": {"method": "r²SCAN", "program": "dft", "energy_above_hull_meV_per_atom": 40, "magnetic_order": "antiferromagnetic"}, "notes_on_the_results": {"notes": ["Because of the f moments of Np, none of the figures below is given as a value.", "They are fitted to E = −Σ J e·e over pairs of unit vectors, so a positive J favours parallel spins. There are 5 couplings, out to 8.3 Å, which take in those of longer bonds. They have as many terms as there are energies, so nothing tests the fit. The spins are Np 4.0 μB, by the orders' net moments. Spin–orbit coupling is left out, and the functional describes the f moments of Np badly, so what follows may be far from the truth.", "The chief couplings in meV, each with the first atom's number of such neighbours and how their spins lie: Np–Np −2.24 (4 at 6.17 Å, opposed), −1.89 (2 at 6.17 Å, parallel), +0.43 (2 at 6.54 Å, parallel), −0.23 (2 at 7.45 Å, parallel), −0.18 (4 at 8.25 Å, opposed).", "All of one atom's couplings add up to: Np +6.30 meV. In such a sum each counts as positive where it favours this order. In the model, parallel spins lie 9.7 meV per spin above this order, with the structure held.", "Cooled in UppASD, the model ends in a spiral or canted state, 0.78 meV per spin below this order. That gain is 19.8% of the cooled state's energy. In that state the Np–Np pairs at 6.17 Å that are parallel in this order have a mean cosine of −0.35, and the Np–Np pairs at 6.17 Å that are opposed in this order have a mean cosine of −0.57.", "In a classical Monte Carlo (UppASD) the cooled state orders at 16 K, against 30 K in mean field. That state isn't the collinear order that was calculated. The Curie–Weiss temperature is −50 K for these classical spins."]}, "run_times": {"this_property": ["r²SCAN single point, 10 runs (24 atoms, spin-polarised): from 32 s to 8.6 min (both of those: 48 k-points) on 16 vCPUs (Intel Xeon), summing to 37 min.", "UppASD, classical Heisenberg Monte Carlo temperature scan with the model's ground state (2 spins and 14 couplings per cell, supercells of some thousands of spins): 32 s on 16 vCPUs (AMD EPYC).", "Together these used 10 vCPU-hours."]}}